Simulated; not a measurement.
{"formula": "Y3VO6", "space_group": "R-3", "property": "surface energy and band edges", "of": {"face": "(2 1 -3 4)", "termination": "YO, with YO2 at 0.13 Å beneath it as cut"}, "method": {"name": "r²SCAN+U (U = 1 eV on V) on a slab", "program": "dft"}, "notes": ["The cut breaks 11.9 Y–O (2.22 to 2.31 Å) and 3.0 V–O (2.03 to 2.08 Å) bonds per nm², for the two new faces together.", "In the slab, the orbitals that have a U started from the crystal's own filling. The free atoms were slightly shaken. The outer ions' other fillings weren't searched, and one may lie lower.", "The slab is bare and stoichiometric. A learned potential (PET-OMat) chose its cut and starting positions, from which r²SCAN+U relaxed it.", "The remaining notes are on the crystal's structure and ground state.", "In our tests on oxides, the gap in r²SCAN with a U missed measured ones by 0.5 eV on average, and was about as often too wide as too narrow.", "r²SCAN+U can choose the wrong magnetic order, or give one to a crystal that really has none."], "caution": "Some of these results are doubtful; see the notes after them.", "structure": {"cell": {"a": 9.382, "c": 10.703}, "sites": [["Y", "18f", 0.0426, 0.2679, 0.2019], ["V", "3a", 0, 0, 0], ["V", "3b", 0, 0, 0.5], ["O", "18f", 0.0278, 0.1847, 0.8849], ["O", "18f", 0.028, 0.2038, 0.4027]], "relaxed_in": "r²SCAN+U (U = 1 eV on V)", "starting_structure": "a calculated one from the Alexandria database", "slab": {"atoms": 120, "thickness_A": 12.1, "surface_cell": {"a": 6.49, "b": 20.79, "gamma": 88.3}}}, "values": {"surface_energy_J_per_m2": null, "ionisation_energy_eV": null, "electron_affinity_eV": null}, "ground_state": {"method": "r²SCAN+U", "program": "dft", "energy_above_hull_meV_per_atom": 22, "magnetic_order": "ferromagnetic", "kind_of_order_is_decided_in_this_method": false}, "notes_on_the_results": {"notes": ["The slab, or the cell that it's set against, may not have kept the crystal's state of spins and orbitals. So its figures are unreliable, and none is given as a value.", "The remaining notes are on the crystal's structure and ground state.", "The magnetic order is undecided, since the lowest states are too close to rank with confidence."], "on_the_method": {"known_error": "None applies, since it gives no value."}}, "run_times": {"this_property": ["The learned potential PET-OMat, first guess at the structure, which DFT may not use (20 atoms): 12 s on 4 vCPUs (AMD EPYC).", "The learned potential PET-OMat, screening and relaxations of candidate slabs, 6 runs: from 9 s (at most 96 atoms) to 7.4 min (at most 200 atoms, 3 faces) on 16 vCPUs, summing to 20 min.", "r²SCAN+U relaxation in a fixed cell, 8 runs (spin-polarised): from 40 s (20 atoms, 48 k-points, 5 steps) to 9.0 min (100 atoms, 12 k-points, cell with vacuum, 7 steps) on 16 vCPUs (AMD EPYC), summing to 31 min.", "r²SCAN+U single point, 2 runs (20 atoms, spin-polarised): 17 s (4×4×4 k-mesh) and 31 s (48 k-points) on 4 vCPUs (AMD EPYC).", "r²SCAN+U single point, 16 runs (spin-polarised): from 21 s (20 atoms, 72 k-points) to 18 min (60 atoms, 81 k-points, cell with vacuum) on 16 vCPUs (AMD EPYC), summing to 75 min.", "r²SCAN+U single point with band energies (100 atoms, 20 k-points, bands at 20 k-points, spin-polarised, cell with vacuum): 10 min on 16 vCPUs (AMD EPYC).", "r²SCAN+U single point with band energies (20 atoms, 32 k-points, bands at 1 k-point, spin-polarised): 11 s on 4 vCPUs (AMD EPYC).", "HSE06 single point with band energies, 2 runs (20 atoms, 32 k-points, bands at 1 k-point, spin-polarised): 74 to 84 s each on 16 vCPUs (AMD EPYC).", "PBEsol+U single point, 2 runs (20 atoms, 3×3×3 k-mesh, spin-polarised): 10 s each on 4 vCPUs (Intel Xeon).", "PBEsol+U search for the lowest filling of the orbitals (20 atoms, 3×3×3 k-mesh, spin-polarised, light settings): 4.1 min on 4 vCPUs (AMD EPYC 7R43).", "HSE06 single point, unfinished (60 atoms, 6 k-points, spin-polarised, cell with vacuum): 20 h on 16 vCPUs (AMD EPYC).", "Together these used 357 vCPU-hours.", "These runs were for 5 cuts of its faces together."]}}